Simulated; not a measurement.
{"formula": "Zr2Fe2RhIrAl2", "space_group": "P-4m2", "property": "Mössbauer parameters", "of": {"nucleus": "57Fe"}, "method": {"name": "r²SCAN", "program": "dft", "known_error": "In our tests its isomer shifts missed 37 measured ones by 0.07 mm/s on average, and its splittings were typically a quarter off, but far more in FeSi, FeP and FeSe and where d orbitals are nearly degenerate."}, "notes": ["The parameters are for atoms at rest. Velocities are for the γ ray of 14.41 keV. The splitting has the sign of eQVzz, for the excited level's tabulated quadrupole moment Q of +160 mb (Stone, IAEA, INDC(NDS)-0833, 2021). A site's number counts its element's sites in the structure's order.", "The isomer shift is against α-iron, at room temperature, from the density at the nucleus by a straight line that is fitted to the measured shifts of 37 sites.", "Spin–orbit coupling is left out, which can move the gradients at and beside Ir. In our tests it moved some heavy elements' by next to nothing, and Bi's in Bi₂Se₃ by over half.", "The remaining notes are on the crystal's structure and ground state.", "r²SCAN puts the magnetic metals Cr, Fe and Co too low in energy beside many of their compounds, so one that has been made can seem unstable, most of all where that element is among its competing phases.", "In an intermetallic compound, boride, carbide or silicide of a transition metal, the gap in r²SCAN can be too wide as well as too narrow."], "structure": {"cell": {"a": 4.364, "c": 6.172}, "sites": [["Zr", "2g", 0, 0.5, 0.2472], ["Fe", "1a", 0, 0, 0], ["Fe", "1c", 0.5, 0.5, 0.5], ["Rh", "1b", 0.5, 0.5, 0], ["Ir", "1d", 0, 0, 0.5], ["Al", "2g", 0, 0.5, 0.7482]], "relaxed_in": "r²SCAN", "starting_structure": "a calculated one from the Open Quantum Materials Database"}, "values": {"sites": {"Fe1": {"isomer_shift_mm_per_s": 0.3, "quadrupole_splitting_mm_per_s": 0.07, "Vzz_1e21_V_per_m2": 0.43, "asymmetry": 0, "Vzz_axis": "along c"}, "Fe2": {"isomer_shift_mm_per_s": 0.31, "quadrupole_splitting_mm_per_s": -0.08, "Vzz_1e21_V_per_m2": -0.46, "asymmetry": 0, "Vzz_axis": "along c"}}, "mean_isomer_shift_mm_per_s": 0.31}, "ground_state": {"method": "r²SCAN", "program": "dft", "energy_above_hull_meV_per_atom": 127, "magnetic_order": "none"}, "notes_on_the_results": {"notes": ["By Löwdin's projections, Fe1's d orbitals hold 7.04 electrons, and dxy + dx²−y² − (dxz + dyz)/2 − dz² is +0.03, with z along the axis of Vzz; Fe2's d orbitals hold 7.03 electrons, and dxy + dx²−y² − (dxz + dyz)/2 − dz² is −0.03, with z along the axis of Vzz. These counts move charge from anions to cations, so they compare only between sites with like neighbours, and to about 0.03 electron. A positive imbalance makes Vzz more positive, but uneven p orbitals, which aren't counted, often outweigh it."]}, "run_times": {"this_property": ["r²SCAN single point with electric field gradients (8 atoms, 360 k-points): 15 s on 4 vCPUs (AMD EPYC).", "r²SCAN single point (8 atoms, 360 k-points): 18 s on 4 vCPUs (AMD EPYC).", "Together these used 2.2 vCPU-minutes."]}}